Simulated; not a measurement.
{"material": "amorphous SiO₂/largely crystalline HfO₂ with an oxide layer of Al, at 3.6×10¹⁴ cations/cm²", "family": "thinner and thicker dipole layers between amorphous silica and largely crystalline hafnia", "design": {"dopant": "Al", "codopant": null, "share": 50, "cations": 4}, "added_cations_1e14_per_cm2": {"Al": 3.63}, "method": "Learned potentials made this structure. NEP89 quenched the two films, and PET-MAD relaxed them, and then, with every mass set to 25 u, melted the middle of the stack at 5000 K, held it at 3200 K for 4.5 ps, cooled it to 1400 K in 9 ps and then to 100 K, and relaxed it. r²SCAN at 500 eV (PAW, Γ point, dipole correction) then relaxed it for up to 12 steps, towards 0.12 eV/Å. Atoms tagged 0 stayed where the potentials put them, and those tagged 2 moved as one body. The undoped stacks' and crystalline oxides' values were calculated beforehand in the DFT code, with the same PAW files. A threshold shift is the vacuum step of a blank, which is the same stack with a layer of HfO₂, less this stack's. The blank's layer has as many cations as this one. What HSE06 adds to the blank is taken from a blank with eight. No cell was tested for whether bonds still join the silica to the hafnia.", "check_against_measurements": "At this dose the method failed its check. With La, Al and Y, mean shifts from the blank were 0.165 V off, where predicting no shift gives 0.166, though the three came out in the measured order. From the stack with no layer, which wasn't the check's zero, they were 0.05 V off. The measured values were interpolated or scaled from other doses, and the other elements and quantities are unchecked at this one. Measured with Al alone, in other stacks: +40 mV for each 10¹⁴/cm² (Suarez-Segovia et al., IEEE Electron Device Letters), and +0.12 V for 0.56 nm of its oxide (Zheng et al., IEEE Transactions on Electron Devices, 2022).", "limits": "There is no silicon channel, gate metal or fixed charge, and the layer was put at the interface by hand. The potentials have no explicit long-range electrostatics. PET-MAD's energies favour large dipoles more than r²SCAN's do, so it probably exaggerates differences between layers. The slab's free faces can set its gap. The melt's height is fixed by an assumed volume for each oxide, which the added thickness mostly repeats.", "note": "This is one small glass. Its step scatters from glass to glass by 0.6 to 1.2 V, depending on the layer, so only the mean of many is a prediction. A state's shares are as the DFT code divides it among the atoms, and another division would give other shares.", "zero_of_the_shifts": "The blank only adds HfO₂ to HfO₂, which should shift nothing, yet its vacuum step lies 0.21 ± 0.05 V from that of the stack with no layer, for an unknown cause. So the zero of these shifts is unsure by about that much, and those from the blank were mostly more negative than the measured ones.", "threshold_shift_of_all_cells_V": {"mean": 0.254, "standard_error": 0.081, "cells": 128, "mean_from_the_stack_with_no_layer": 0.468}, "r2SCAN": {"vacuum_step_hafnia_less_silica_eV": -2.429, "slab_gap_eV": 3.581, "highest_filled_state_shares": {"O": 0.95, "Si": 0.01, "Hf": 0.02, "Al": 0.02}, "lowest_empty_state_shares": {"O": 0.4, "Si": 0.0, "Hf": 0.6, "Al": 0.0}, "threshold_shift_V": 1.769, "largest_force_left_eV_per_angstrom": 0.078, "dopants": {"Al": {"effective_coordination_number": 3.71, "oxygen_bond_angstrom": 1.777, "share_of_its_oxygens_on_Si": 0.58, "share_of_its_oxygens_on_Hf": 0.42}}, "Si_O_Si_bridges": 43, "oxygens_on_one_Si": 10, "O_O_bonds": 0}, "structure_from_the_learned_potentials": {"cell_angstrom": [10.5, 10.5, 27.0], "elements": "O O Si O O Si O O O O Si Si O Si O O Si Si Si O Si O O O Si Si O O O O Si Si O O O O Si O O O O O Si O Si Si O Si O O O O Si O O O O O O O O Si O Si Si Si O O Si O O O O O Hf O O O O O O Hf Hf Hf Hf O Hf Hf O O O O O O O Hf O Hf O O O O O O Hf O Hf Hf O O Hf O Hf O O O O O Hf Hf Hf O O Hf O O O Hf O O O Hf Hf O O Hf O O O O Hf Hf O O O O O Al O O O Al Al Al", "tags": "1001110011011110011100101001010001101000000101000011000101100111111101012112212121111221111122222121122112221122212211111111222211122122121122221111111111", "positions_angstrom": [[10.265, 5.272, 11.061], [4.109, 6.675, 7.134], [1.584, 4.051, 7.657], [10.439, 0.625, 12.269], [7.609, 5.696, 10.823], [1.237, 4.542, 10.871], [2.352, 7.379, 5.38], [8.678, 5.124, 7.274], [5.105, 0.53, 9.859], [8.844, 3.588, 9.348], [1.629, 8.667, 6.101], [8.817, 5.012, 11.737], [1.988, 9.628, 12.009], [1.837, 9.325, 9.105], [6.455, 0.667, 11.977], [1.655, 8.47, 7.727], [7.398, 9.168, 8.19], [3.037, 8.792, 12.861], [6.616, 0.341, 10.436], [1.524, 5.594, 15.124], [3.836, 0.393, 5.958], [2.869, 3.189, 7.189], [6.753, 4.634, 16.047], [0.127, 3.354, 7.492], [2.739, 6.533, 14.666], [7.943, 5.652, 5.91], [7.91, 9.407, 5.09], [0.517, 9.164, 10.034], [6.96, 10.434, 7.27], [2.351, 5.63, 11.402], [5.672, 6.67, 7.553], [6.789, 10.482, 5.649], [5.194, 10.15, 5.408], [2.169, 0.465, 9.231], [3.9, 7.783, 11.948], [5.534, 3.272, 6.315], [0.408, 9.64, 11.602], [0.074, 8.82, 5.613], [6.182, 8.06, 8.249], [6.534, 6.389, 6.222], [7.602, 4.289, 5.037], [2.514, 9.981, 5.707], [3.943, 3.288, 5.959], [3.457, 9.014, 9.355], [9.007, 8.393, 5.816], [3.752, 6.158, 11.985], [3.984, 0.674, 7.564], [2.973, 6.073, 6.128], [8.116, 2.613, 6.94], [3.692, 1.853, 5.205], [1.241, 3.223, 11.794], [1.63, 4.302, 9.296], [9.042, 3.619, 7.788], [3.614, 4.779, 5.305], [7.008, 1.477, 5.004], [4.98, 5.61, 11.102], [8.846, 6.849, 5.263], [3.787, 5.796, 13.614], [8.779, 5.235, 13.338], [8.65, 8.45, 7.414], [5.913, 5.393, 8.521], [3.794, 0.112, 9.055], [7.708, 1.407, 9.892], [7.789, 2.91, 10.352], [3.616, 0.776, 14.376], [6.194, 5.153, 10.147], [9.809, 8.76, 12.353], [6.302, 3.537, 10.229], [7.038, 2.917, 5.774], [7.377, 9.54, 9.773], [1.665, 5.462, 6.879], [7.823, 10.386, 14.085], [0.486, 5.964, 21.989], [10.18, 2.647, 14.28], [2.861, 4.224, 17.851], [8.127, 7.705, 19.98], [5.406, 0.71, 20.176], [4.27, 4.161, 16.334], [8.171, 2.454, 21.935], [3.666, 7.064, 15.991], [0.481, 2.464, 21.994], [5.407, 9.539, 16.586], [2.59, 7.661, 17.859], [0.147, 6.05, 16.561], [5.384, 5.972, 16.687], [0.479, 9.467, 21.996], [6.879, 4.205, 21.562], [7.909, 7.772, 17.861], [9.231, 9.442, 18.36], [4.109, 9.365, 18.143], [1.184, 7.816, 16.439], [9.271, 4.294, 16.058], [8.127, 4.203, 19.977], [8.171, 9.45, 21.941], [5.406, 4.21, 20.172], [1.629, 7.715, 21.567], [0.156, 0.712, 20.178], [2.747, 0.556, 17.865], [2.877, 7.721, 19.98], [6.784, 6.016, 18.162], [0.089, 9.885, 14.81], [8.127, 0.702, 19.982], [5.406, 7.713, 20.174], [9.347, 5.902, 18.3], [5.817, 2.82, 15.909], [0.154, 7.715, 20.18], [4.291, 2.46, 20.461], [6.877, 7.705, 21.565], [6.736, 2.709, 17.771], [6.3, 7.764, 16.285], [1.627, 0.715, 21.57], [8.176, 5.949, 21.935], [9.542, 2.459, 20.464], [9.265, 2.584, 18.253], [5.73, 2.458, 21.989], [2.922, 9.466, 21.94], [9.075, 0.743, 16.468], [1.583, 9.416, 18.225], [8.009, 4.346, 17.807], [0.021, 9.505, 16.682], [10.34, 2.369, 16.355], [2.294, 1.517, 13.918], [3.664, 0.283, 15.99], [7.778, 0.847, 17.889], [2.878, 4.213, 19.976], [2.927, 5.965, 21.93], [2.924, 2.468, 21.938], [9.544, 5.959, 20.463], [2.245, 7.884, 13.935], [6.756, 9.517, 18.066], [4.099, 6.005, 18.312], [9.54, 9.462, 20.467], [6.876, 0.705, 21.567], [6.272, 0.795, 16.376], [5.734, 5.958, 21.986], [4.294, 5.962, 20.458], [9.238, 7.647, 16.398], [0.156, 4.21, 20.178], [3.682, 2.373, 18.298], [1.564, 5.935, 18.048], [1.632, 4.212, 21.565], [4.29, 9.462, 20.465], [5.729, 9.458, 21.993], [2.877, 0.719, 19.983], [5.018, 1.65, 14.258], [7.296, 2.698, 14.41], [1.229, 3.605, 17.042], [6.753, 1.128, 13.601], [8.444, 3.355, 11.772], [1.118, 0.927, 16.863], [3.992, 9.861, 13.643], [8.742, 3.789, 14.303], [9.395, 9.962, 13.579], [0.85, 2.03, 12.988]]}, "structure_after_r2SCAN": {"cell_angstrom": [10.5, 10.5, 27.0], "elements": "O O Si O O Si O O O O Si Si O Si O O Si Si Si O Si O O O Si Si O O O O Si Si O O O O Si O O O O O Si O Si Si O Si O O O O Si O O O O O O O O Si O Si Si Si O O Si O O O O O Hf O O O O O O Hf Hf Hf Hf O Hf Hf O O O O O O O Hf O Hf O O O O O O Hf O Hf Hf O O Hf O Hf O O O O O Hf Hf Hf O O Hf O O O Hf O O O Hf Hf O O Hf O O O O Hf Hf O O O O O Al O O O Al Al Al", "tags": "1001110011011110011100101001010001101000000101000011000101100111111101012112212121111221111122222121122112221122212211111111222211122122121122221111111111", "positions_angstrom": [[10.296, 5.163, 11.085], [4.109, 6.675, 7.134], [1.584, 4.051, 7.657], [10.439, 0.45, 12.24], [7.624, 5.607, 10.837], [1.25, 4.416, 10.863], [2.352, 7.379, 5.38], [8.678, 5.124, 7.274], [5.144, 0.496, 9.844], [8.878, 3.561, 9.352], [1.629, 8.667, 6.101], [8.838, 4.925, 11.738], [1.974, 9.44, 11.962], [1.86, 9.319, 9.093], [6.528, 0.581, 11.948], [1.655, 8.47, 7.727], [7.398, 9.168, 8.19], [3.073, 8.624, 12.76], [6.659, 0.29, 10.403], [1.698, 5.384, 15.064], [3.836, 0.393, 5.958], [2.869, 3.189, 7.189], [6.87, 4.432, 15.944], [0.127, 3.354, 7.492], [2.866, 6.378, 14.6], [7.943, 5.652, 5.91], [7.91, 9.407, 5.09], [0.515, 9.114, 9.973], [6.96, 10.434, 7.27], [2.365, 5.452, 11.476], [5.672, 6.67, 7.553], [6.789, 10.482, 5.649], [5.194, 10.15, 5.408], [2.201, 0.449, 9.261], [3.912, 7.616, 11.832], [5.534, 3.272, 6.315], [0.398, 9.482, 11.554], [0.074, 8.82, 5.613], [6.182, 8.06, 8.249], [6.534, 6.389, 6.222], [7.602, 4.289, 5.037], [2.514, 9.981, 5.707], [3.943, 3.288, 5.959], [3.477, 8.993, 9.341], [9.007, 8.393, 5.816], [3.796, 5.996, 11.943], [3.984, 0.674, 7.564], [2.973, 6.073, 6.128], [8.116, 2.613, 6.94], [3.692, 1.853, 5.205], [1.242, 3.041, 11.7], [1.653, 4.277, 9.291], [9.042, 3.619, 7.788], [3.614, 4.779, 5.305], [7.008, 1.477, 5.004], [5.0, 5.432, 11.07], [8.846, 6.849, 5.263], [3.938, 5.671, 13.569], [8.82, 5.11, 13.346], [8.65, 8.45, 7.414], [5.913, 5.393, 8.521], [3.821, 0.088, 9.047], [7.773, 1.337, 9.866], [7.833, 2.838, 10.325], [3.696, 0.588, 14.256], [6.228, 5.068, 10.109], [9.803, 8.575, 12.276], [6.352, 3.453, 10.154], [7.038, 2.917, 5.774], [7.42, 9.484, 9.78], [1.665, 5.462, 6.879], [7.816, 10.12, 14.061], [0.623, 5.76, 21.861], [10.268, 2.472, 14.19], [2.977, 4.032, 17.723], [8.263, 7.501, 19.852], [5.543, 0.506, 20.048], [4.379, 3.99, 16.22], [8.308, 2.249, 21.807], [3.801, 6.915, 15.908], [0.618, 2.26, 21.866], [5.542, 9.33, 16.453], [2.719, 7.468, 17.745], [0.279, 5.84, 16.461], [5.523, 5.783, 16.572], [0.616, 9.262, 21.868], [7.016, 4.0, 21.434], [8.038, 7.569, 17.73], [9.362, 9.233, 18.238], [4.252, 9.171, 18.02], [1.301, 7.605, 16.344], [9.382, 4.093, 15.96], [8.264, 3.998, 19.849], [8.308, 9.246, 21.813], [5.543, 4.005, 20.044], [1.765, 7.511, 21.438], [0.293, 0.508, 20.05], [2.88, 0.354, 17.732], [3.013, 7.517, 19.852], [6.912, 5.815, 18.052], [0.148, 9.659, 14.703], [8.263, 0.497, 19.854], [5.543, 7.509, 20.046], [9.481, 5.698, 18.185], [5.903, 2.63, 15.838], [0.291, 7.51, 20.052], [4.428, 2.256, 20.333], [7.014, 7.501, 21.437], [6.861, 2.518, 17.677], [6.447, 7.561, 16.17], [1.763, 0.51, 21.442], [8.313, 5.745, 21.807], [9.679, 2.255, 20.336], [9.393, 2.381, 18.136], [5.867, 2.254, 21.861], [3.059, 9.262, 21.812], [9.187, 0.543, 16.36], [1.723, 9.227, 18.105], [8.133, 4.147, 17.691], [0.155, 9.307, 16.575], [10.455, 2.169, 16.25], [2.372, 1.342, 13.817], [3.759, 0.041, 15.853], [7.89, 0.65, 17.771], [3.014, 4.008, 19.848], [3.064, 5.761, 21.802], [3.061, 2.264, 21.81], [9.681, 5.754, 20.335], [2.341, 7.721, 13.882], [6.887, 9.313, 17.932], [4.235, 5.807, 18.193], [9.677, 9.257, 20.339], [7.012, 0.501, 21.439], [6.359, 0.608, 16.294], [5.87, 5.754, 21.858], [4.431, 5.757, 20.33], [9.361, 7.429, 16.278], [0.293, 4.005, 20.05], [3.819, 2.173, 18.156], [1.698, 5.74, 17.95], [1.768, 4.008, 21.436], [4.426, 9.258, 20.337], [5.866, 9.254, 21.865], [3.014, 0.515, 19.855], [5.095, 1.471, 14.194], [7.41, 2.474, 14.379], [1.332, 3.414, 16.949], [6.827, 0.933, 13.578], [8.461, 3.264, 11.768], [1.247, 0.736, 16.741], [4.067, 9.704, 13.474], [8.82, 3.596, 14.207], [9.396, 9.74, 13.53], [0.908, 1.842, 12.9]]}, "run_times": ["melt and quench of 2 cells with the learned potential PET-MAD, 64 runs (154 atoms): 1,910 to 7,190 s each on 4 vCPUs (AMD EPYC, Intel Xeon).", "r²SCAN relaxation, 128 runs (154 atoms): 103 to 840 s each on 16 vCPUs (AMD EPYC, Intel Xeon).", "HSE06 single point, 4 runs (154 atoms): 361 to 595 s each on 16 vCPUs (AMD EPYC)."]}